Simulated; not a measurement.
{"formula": "C14H28N2O6", "space_group": "P-1", "property": "relaxed structure and formation energy", "method": {"name": "r²SCAN+rVV10", "program": "dft", "known_error": "On molecular and organic crystals with hydrogen in our tests, none with a Hubbard U, it put 14 formation energies 0.1 eV per atom below their measured enthalpies, and made volumes 5% too small, on average. Its competing phases and elements may have used any of our builds. Put on one zero, their energies agreed within 0.13 meV per atom in nine of ten, but about one magnetic run in fifty ended in another state."}, "notes": ["The hull is built from a list of measured and predicted phases of these elements, in the same method. Most of those were relaxed by a learned potential and then loosely by DFT, which in a few left the potential's cell as it was.", "The formation energy leaves out zero-point energy, which matters with so much hydrogen, and in our tests those of compounds rich in N–H bonds lay 0.06 to 0.19 eV per atom below their measured enthalpies.", "The cohesive energy is relative to free atoms, and not to free molecules.", "An organic compound can lie far above the hull and still keep, since its bonds change only over high barriers.", "The groups are judged by their atoms' distances, and leave out bonds to metals.", "A label such as C1 counts that element's sites, in the structure's order.", "The formation energy is relative to graphite, H₂ molecules, O₂ molecules and N₂ molecules.", "Our list of phases has no other structure of this formula, so none was compared.", "In a crystal of molecules, the gap in r²SCAN+rVV10 was typically 35 to 45% narrower than by G₀W₀ in our tests."], "structure": {"cell": {"a": 5.74, "b": 7.407, "c": 9.586, "alpha": 79.56, "beta": 77.72, "gamma": 81.35}, "sites": [["C", "2i", 0.0134, 0.2623, 0.428], ["C", "2i", 0.0942, 0.0554, 0.4497], ["C", "2i", 0.2013, 0.3763, 0.3298], ["C", "2i", 0.2036, 0.1718, 1.0054], ["C", "2i", 0.2782, 0.0797, 0.777], ["C", "2i", 0.3373, 0.3389, 0.9463], ["C", "2i", 0.4172, 0.2425, 0.7093], ["H", "2i", 0.0253, 0.6875, 0.4674], ["H", "2i", 0.0105, 0.2072, 1.0051], ["H", "2i", 0.0885, 0.1177, 0.7678], ["H", "2i", 0.1351, 0.0081, 0.3444], ["H", "2i", 0.1545, 0.7094, 0.6127], ["H", "2i", 0.1441, 0.4411, 0.7786], ["H", "2i", 0.2289, 0.1205, 0.1158], ["H", "2i", 0.2628, 0.0284, 0.4899], ["H", "2i", 0.2602, 0.4529, 1.006], ["H", "2i", 0.352, 0.9601, 0.7231], ["H", "2i", 0.4007, 0.2876, 0.5964], ["H", "2i", 0.3932, 0.7914, 0.2849], ["H", "2i", 0.4271, 0.5103, 0.7468], ["H", "2i", 0.4734, 0.6955, 0.047], ["O", "2i", 0.133, 0.5194, 0.2476], ["O", "2i", 0.2952, 0.0246, 0.9248], ["O", "2i", 0.4182, 0.3244, 0.3382], ["N", "2i", 0.3239, 0.3982, 0.7915]], "relaxed_in": "r²SCAN+rVV10", "before_relaxation": {"source": "a measured one from the Crystallography Open Database", "space_group": "P-1", "cell": {"a": 5.822, "b": 7.464, "c": 9.806, "alpha": 79.05, "beta": 77.62, "gamma": 81.68}, "sites": [["C", "2i", 0.0128, 0.2609, 0.4263], ["C", "2i", 0.091, 0.0565, 0.4497], ["C", "2i", 0.1963, 0.3769, 0.329], ["C", "2i", 0.2059, 0.17, 0.9989], ["C", "2i", 0.2825, 0.0807, 0.7755], ["C", "2i", 0.3387, 0.3367, 0.9414], ["C", "2i", 0.4184, 0.2446, 0.7088], ["H", "2i", 0.0281, 0.6969, 0.4808], ["H", "2i", 0.0367, 0.2038, 0.9941], ["H", "2i", 0.1143, 0.1129, 0.7676], ["H", "2i", 0.1268, 0.0132, 0.3573], ["H", "2i", 0.1326, 0.7179, 0.6142], ["H", "2i", 0.174, 0.4388, 0.7802], ["H", "2i", 0.2174, 0.1278, 0.0995], ["H", "2i", 0.2389, 0.0352, 0.4876], ["H", "2i", 0.2678, 0.437, 0.9956], ["H", "2i", 0.347, 0.9771, 0.7237], ["H", "2i", 0.3995, 0.2835, 0.6092], ["H", "2i", 0.4112, 0.7899, 0.2903], ["H", "2i", 0.4175, 0.4947, 0.753], ["H", "2i", 0.4942, 0.6941, 0.0478], ["O", "2i", 0.1289, 0.514, 0.2451], ["O", "2i", 0.2988, 0.0257, 0.921], ["O", "2i", 0.4092, 0.3296, 0.3396], ["N", "2i", 0.3279, 0.3985, 0.7893]]}}, "values": {"formation_energy_eV_per_atom": -0.379, "energy_above_hull_meV_per_atom": 130, "cohesive_energy_eV_per_atom": 4.38, "band_gap_eV": 5.5, "gap_is_direct": false, "least_direct_gap_eV": 5.52, "density_g_per_cm3": 1.37, "volume_Å3_per_atom": 7.78, "magnetic_order": "none", "covalent_groups_of_non_metals_per_formula_unit": {"C6H8O4": 1, "C4H10NO": 2}, "dimensions_of_bonding": 0, "is_polar": false, "nearest_neighbours_Å": {"H–N": 1.06, "C–H": 1.09, "C–O": 1.26}, "neighbours": {"C1 and C2": "2 H at 1.09 to 1.10 Å (106° apart) and 2 C at 1.52 Å (C–C–C 113 to 114°)", "C3": "2 O at 1.26 and 1.27 Å (124° apart) and 1 C at 1.52 Å", "C4 and C5": "2 H at 1.09 to 1.10 Å (109 to 110° apart), 1 O at 1.42 Å and 1 C at 1.51 to 1.52 Å (O–C–C 111°)", "C6 and C7": "2 H at 1.09 Å (109° apart), 1 N at 1.48 Å and 1 C at 1.51 to 1.52 Å (N–C–C 109 to 110°)", "H1, H2, H3, H4, H5, H7, H8, H9, H10, H11, H12 and H14": "1 C at 1.09 to 1.10 Å", "H6 and H13": "1 N at 1.06 Å, facing 1 O at 1.62 to 1.64 Å (N–H···O 172 to 174°)", "O1 and O3": "1 C at 1.26 to 1.27 Å", "O2": "2 C at 1.42 Å (111° apart)", "N": "2 H at 1.06 Å (109° apart) and 2 C at 1.48 Å (C–N–C 110°)"}, "lowest_mixture_of_other_formulas": [{"formula": "NH3·H2O", "space_group": "Pbca", "share_of_atoms": 0.28, "formation_energy_eV_per_atom": -0.675}, {"formula": "CH4", "space_group": "I-43m", "share_of_atoms": 0.25, "formation_energy_eV_per_atom": -0.258, "structure_is_from": "the Materials Project"}, {"formula": "H2O", "space_group": "R-3", "share_of_atoms": 0.24, "formation_energy_eV_per_atom": -1.067, "structure_is_from": "the Materials Project"}, {"formula": "C", "share_of_atoms": 0.23}], "energy_above_that_mixture_meV_per_atom": 130}, "measured": ["Measured at 120 K: a = 5.822 Å, b = 7.464 Å, c = 9.806 Å, α = 79.05°, β = 77.62° and γ = 81.68° (Crystal Structure Report Archive 465, 2008; COD 1520235). The relaxed volume is 4.2% smaller. In the measured cell, the relaxed fractional coordinates put every atom but H within 0.07 Å of its measured place, and every H within 0.19 Å. A measured place of H is often rough, above all where it was found with X-rays, which hardly see H and put it too near the atom that it is bonded to."], "notes_on_the_results": {"notes": ["DFT reaches this structure both by itself and after a learned potential has taken the relaxation's first steps. No distortion of lower symmetry was looked for, except any that an order of spins or orbitals brings, so the crystal may be unstable against one.", "The strongest bonds, judged by their lengths, form separate C₆H₈O₄ and C₄H₁₀ON groups, and the shortest contact between those is H–O at 1.62 Å. Between atoms other than H it is O–N at 2.68 Å.", "No moments survive from a start with parallel spins.", "The band gap is indirect, from the zone-boundary point k = (0.5, 0.5, 0) to a point near k = (0.13, 0.46, 0.35). The least direct gap lies at a point near k = (0.49, 0.23, 0.57). Here k is in the reciprocal axes of the conventional cell."]}, "run_times": {"relaxation_and_ground_state": ["The learned potential PET-MAD, first guess at the structure, which DFT may not use (50 atoms): 24 s on 4 vCPUs (Intel Xeon).", "r²SCAN+rVV10 single point, 2 runs (50 atoms, 24 k-points, spin-polarised): 11 s each on 16 vCPUs (AMD EPYC).", "r²SCAN+rVV10 relaxation, 4 runs (50 atoms): from 13 s (16 k-points, 9 steps) to 29 s (24 k-points, 14 steps) on 16 vCPUs (AMD EPYC), summing to 71 s.", "r²SCAN+rVV10 single point with band energies, 3 runs (50 atoms, 24 k-points): from 11 s (bands at 118 k-points) to 12 s (bands at 75 k-points) on 16 vCPUs (AMD EPYC), summing to 34 s.", "Together these used 35 vCPU-minutes."]}}